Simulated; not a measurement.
{"formula": "RbAgI3", "space_group": "Cmc2_1", "property": "relaxed structure and formation energy", "method": {"name": "r²SCAN+rVV10", "program": "our DFT code"}, "notes": ["A learned potential took the relaxation's first steps, and DFT finished it. No distortion of lower symmetry was looked for, except any that an order of spins or orbitals brings, so the crystal may be unstable against one.", "The values with spin–orbit coupling rest on a further run, with no atom moved. All the others leave it out. In our tests on six compounds, our DFT code and VASP differed by 0.01 eV per atom on average in the coupling's effect on the formation energy.", "The hull is built from a list of measured and predicted phases of these elements, in the same method. Most of those were relaxed by a learned potential and then loosely by DFT, which in a few left the potential's cell as it was.", "In our tests the cohesive energies of 22 transition metals missed by 0.4 eV per atom on average, and a compound carries its elements' errors in proportion.", "The states at the Fermi level are averaged over about 0.1 eV.", "A label such as I1 counts that element's sites, in the structure's order.", "The formation energy is relative to bcc Rb, fcc Ag and solid I₂."], "caution": "Some of these results are doubtful; see the notes after them.", "structure": {"cell": {"a": 6.623, "b": 19.064, "c": 7.071}, "sites": [["Rb", "4a", 0, 0.1515, 0], ["Ag", "4a", 0, 0.4347, 0.121], ["I", "4a", 0, 0.4266, 0.5205], ["I", "8b", 0.2426, 0.1755, 0.5003]], "relaxed_in": "r²SCAN+rVV10", "before_relaxation": {"source": "a calculated one from the Alexandria database", "space_group": "Cmc2_1", "cell": {"a": 6.581, "b": 19.946, "c": 7.518}, "sites": [["Rb", "4a", 0, 0.1576, 0], ["Ag", "4a", 0, 0.438, 0.1214], ["I", "4a", 0, 0.4312, 0.4968], ["I", "8b", 0.2445, 0.1703, 0.4928]]}}, "values": {"formation_energy_eV_per_atom": -0.729, "energy_above_hull_meV_per_atom": 88, "cohesive_energy_eV_per_atom": 2.4, "band_gap_eV": 0.0, "states_at_fermi_level_per_eV_per_atom": 0.11, "unenhanced_sommerfeld_coefficient_mJ_per_K2_per_mol_of_atoms": 0.25, "density_g_per_cm3": 4.27, "volume_Å3_per_atom": 44.64, "magnetic_order": "none", "formation_energy_with_spin_orbit_eV_per_atom": -0.719, "band_gap_with_spin_orbit_eV": 0.0, "states_at_fermi_level_with_spin_orbit_per_eV_per_atom": 0.11, "dimensions_of_bonding": 3, "is_polar": true, "nearest_neighbours_Å": {"Ag–I": 2.74, "Rb–I": 3.63}, "neighbours": {"Rb": "8 I (2 at 3.63, 2 at 3.71 and 4 at 3.91 Å)", "Ag": "4 I (1 at 2.74, 1 at 2.83 and 2 at 2.84 Å) [AgI₄, with angles of 74, 105, 108 and 130°]", "I1": "2 Ag at 2.74 and 2.83 Å (102° apart) and 2 Rb at 3.63 Å", "I2": "1 Ag at 2.84 Å, 1 I at 3.21 Å (Ag–I–I 127°) and 3 Rb (1 at 3.71 and 2 at 3.91 Å)"}, "lowest_mixture_of_other_formulas": [{"formula": "RbI3", "space_group": "Pnma", "share_of_atoms": 0.4, "formation_energy_eV_per_atom": -0.905, "structure_is_from": "the Materials Project"}, {"formula": "AgI", "space_group": "P6_3mc", "share_of_atoms": 0.3, "formation_energy_eV_per_atom": -0.269, "structure_is_from": "the Materials Project"}, {"formula": "Rb2AgI3", "space_group": "Pnma", "share_of_atoms": 0.3, "formation_energy_eV_per_atom": -1.249, "structure_is_from": "the Materials Project"}], "energy_above_that_mixture_meV_per_atom": 88}, "notes_on_the_results": {"notes": ["Through its 4 I, Ag shares corners with 2 Ag (Ag–I–Ag 102°). That count leaves out Rb.", "Another structure of this formula, one built by analogy with a form of RbAuI₃, in space group C2/m, lies 60 meV per atom below the crystal. That structure has a formation energy of −0.789 eV per atom and 38.4 Å³ per atom, and is listed with 10 atoms in its primitive cell. On its own mesh of k-points, that structure's gap is zero in r²SCAN+rVV10.", "No lower state came from starting with parallel or opposed spins.", "Its electrons could fill whole bands, but these overlap the next by at least 1.97 eV.", "By the formula's charges, there are holes on its Ag or its anions, which r²SCAN+rVV10 may spread too far. So the real crystal may have moments or a gap, as most other salts with such holes do in our calculations."], "on_the_method": {"known_error": "On compounds with a large volume per atom in our tests, it missed measured formation enthalpies by 0.06 eV per atom and volumes by 1.7% on average. Its competing phases and elements may have used any of our builds. Put on one zero, their energies agreed within 0.13 meV per atom in nine of ten, but about one magnetic run in fifty ended in another state."}}, "run_times": {"relaxation_and_ground_state": ["The learned potential PET-MAD, first guess at the structure, which DFT may not use (10 atoms): 14 s on 4 vCPUs (Intel Xeon).", "Our DFT code, r²SCAN+rVV10 single point, 4 runs (10 atoms): from 16 s (48 k-points, light settings) to 34 s (48 k-points, spin-polarised, light settings) on 4 vCPUs (Intel Xeon), summing to 1.9 min.", "Our DFT code, r²SCAN+rVV10 single point, 5 runs (spin-polarised, light settings): from 11 s to 27 s (both of those: 20 atoms, 24 k-points) on 16 vCPUs, summing to 89 s.", "Our DFT code, r²SCAN+rVV10 relaxation, 2 runs (10 atoms): 27 s (100 k-points, 8 steps) and 30 s (200 k-points, 2 steps) on 16 vCPUs (Intel Xeon).", "Our DFT code, r²SCAN+rVV10 single point with band energies (10 atoms, 100 k-points, bands at 104 k-points): 36 s on 16 vCPUs (Intel Xeon).", "Our DFT code, r²SCAN+rVV10 single point with density of states (10 atoms, 48 k-points, 384-point k-mesh for the density of states): 7 s on 16 vCPUs (AMD EPYC).", "Our DFT code, r²SCAN+rVV10+SOC single point with density of states (10 atoms, 48 k-points, 384-point k-mesh for the density of states): 88 s on 16 vCPUs (Intel Xeon).", "Together these used 82 vCPU-minutes."]}}